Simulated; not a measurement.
{"property": "formation energy and charge levels of a defect in a 2D semiconductor or insulator", "host": "monolayer InSe (GaSe type)", "formula": "InSe", "defect": "N on a site of Se beside a vacancy on a site of Se in the same plane of atoms", "symbol": "N_Se–v_Se", "series": ["Atoms on a site of Se, beside a vacancy on a site of Se in the same plane of atoms, in monolayer InSe, with what is put in changing", "Monolayers with N on the site of an anion beside a vacancy on the site of an anion in the same plane of atoms, with the host changing"], "method": "Plane-wave PAW DFT in our DFT code, on a free-standing monolayer that repeats only in its plane, with no symmetry and no vibrations. r²SCAN+rVV10 made 62 rough relaxations in a cell of 36 sites at one k-point, from different sites, remade bonds, random moves and net spins, and from the lowest neutral shapes among 120 relaxations in a learned potential. The search had no starts from the learned potential PET-MAD. In 3,051 other cases its starts gave a neutral form over 0.1 eV (4% of a typical gap) below the other first starts' in 1.0%, and such a form of another defect in 2.4%. That test covered only neutral states. r²SCAN+rVV10 relaxed the lowest few at each charge in the main cell of 144 sites at Γ, and HSE06, which has no dispersion here, relaxed the lowest few of those, and each charge's shape at the next. r²SCAN+rVV10 also tried HSE06's lowest. rev-vdW-DF2 relaxed only r²SCAN+rVV10's lowest, or failing that HSE06's. Each of these three functionals has its own lattice, which is held. Forces were brought under 0.025 eV/Å. The charges from −2 to +2 were tried. The screened hybrid is a single point on HSE06's structure. It is r²SCAN with a share of exact exchange that follows the sheet's calculated screening, from 14% at short range to 100% at long range. Spin–orbit coupling is only in the values that name it, which are single points with any moment along the normal. Each listed charge's lowest state in the main cell was tested by our DFT code's search for lower electronic states. A charged cell is corrected to a lone defect by our own form of the dielectric-slab correction (after Komsa and others, Phys. Rev. X 4, 031044), with r²SCAN+rVV10's static polarisabilities and the far atoms' potentials.", "lab_check_and_known_error": "This kind missed its lab check for levels, sites and ionisation energies, and passed it for the type of doping. The levels were measured by tunnelling in Mo and W dichalcogenides on substrates, while these sheets are free, and are themselves uncertain by 0.1 to 0.35 eV. With spin–orbit shifts added, HSE06's one-electron levels missed 21 measured depths by 0.30 eV on average (14% of the gap, against a mark of 10%), mostly by being shallower, and ordered 87% of clearly different pairs rightly. Its charge transition levels missed 12 by 0.29 eV (15%), the screened hybrid's by 0.27 (14%), and both ordered only 55% rightly. HSE06 had the measured type of doping in 24 of 26 cases, and the site, shape or spin in 10 of 14, some of them measured on thicker crystals, and two hosts' ionisation energies missed by 3% on average. Before doubtful measurements were set aside those were 25 of 29, 10 of 15 and, for three hosts, 6%. No formation energy was checked against a measurement. In r²SCAN+rVV10, and mostly in Mo and W dichalcogenides, a cell about twice as large moved formation energies and levels by 0.02 eV on average (under 1% of the mean energy or gap), though a shallow carrier's can move by 0.2. In that functional VASP repeated 49 formation energies to 0.02 eV on average (0.7% of their mean size), and 99 levels to under 0.01 eV (0.3% of the gap). In 59 cases from across this kind, a search with three times the starts found an HSE06 state that was over 0.1 eV lower (4% of a typical gap) at 10 of 195 charges, by up to 0.85 eV, though at none in a Mo or W dichalcogenide.", "definitions": "A defect counts as named while its guests stay near their sites and no other atom leaves its own by most of a bond. Other defects of the same atoms, such as swaps, weren't searched in full. Charge transition levels are thermodynamic, between the lowest shapes and spins found at each charge, and include the weakly screened energy of charging a sheet in vacuum. Of the band gaps, only the screened hybrid's and G₀W₀'s have that energy too, so a level just beyond another method's edge (a negative depth) can be inside a free sheet's gap. The screened hybrid's depths can be a few tenths of an eV too large, as its gap is mostly wider than G₀W₀'s and lacks spin–orbit coupling. A substrate or a dielectric would narrow the gap, and make donors and acceptors shallower. A carrier spreads over the cell if its mean weight on the outer half of the atoms is over 60% of that on all. A charge that is only such a carrier isn't counted, and a method that doesn't hold a charge has no value for its levels. A defect that is positive at mid-gap acts as a donor, and one that is negative as an acceptor, while a neutral one may still be a deep trap. There two charges are given where a level lies within 0.1 eV, and a neutral defect's spread carrier counts as given up. The screening length is 2π times the in-plane polarisability. One-electron levels are Kohn–Sham eigenvalues above that method's valence band, aligned by the far atoms with no charge correction. They're among the ten bands on either side of the last filled one, less those that spread over the cell. Without spin or spin–orbit coupling each holds two electrons. HSE06's solid reservoirs have r²SCAN+rVV10's cells, which are scaled to its own minimum unless they hold layers, chains or molecules. In a limit that is rich in one of the host's elements, the monolayer sets the other's, and no further compound is considered. A method in which the monolayer is unstable against its elements has no such limits. Heights count from the bent sheet, and nearest atoms are in Å from the defect's middle, with z along the normal. Moments are Hirshfeld's. A small v is a vacancy.", "notes": ["In r²SCAN+rVV10 the level to the charge -2 lies well inside the conduction band, and isn't listed.", "In the screened hybrid the charge +2 isn't listed as stable, since it's the lowest only at Fermi levels where the perfect sheet itself traps carriers, or within 0.05 eV of those."], "host_values": {"lattice_constants_Å": {"HSE06": [4.039], "r²SCAN+rVV10": [4.007], "rev-vdW-DF2": [4.049]}, "bonds_in_HSE06_Å": {"In–Se": [2.65], "In–In": [2.8]}, "band_gap_eV": {"HSE06": 2.27, "screened hybrid": 3.18, "r²SCAN+rVV10": 2.07, "rev-vdW-DF2": 1.46, "r²SCAN+rVV10 with spin–orbit coupling": 2.05, "G₀W₀ from r²SCAN, on HSE06's structure": 3.02}, "valence_band_from_the_vacuum_eV": {"HSE06": -6.43, "screened hybrid": -6.95, "r²SCAN+rVV10": -6.27, "rev-vdW-DF2": -6.16, "r²SCAN+rVV10 with spin–orbit coupling": -6.24}, "static_screening_length_in_r²SCAN+rVV10_Å": 40.1, "carriers_trapped_by_the_perfect_sheet": {"about": "In the same cells and methods, the sheet with no defect was searched for a pair of holes or of electrons that traps itself, from joined atoms and broken bonds, and in HSE06 for a single carrier, from a few distortions. A positive depth means that they are lower trapped than in the band, and a negative one that the state is metastable. No barrier to trapping was calculated, and none of this was checked against a measurement.", "states": [{"carriers": "a hole", "structure_in_HSE06": "No bond is made or broken. The largest moment is 0.09 μB, on Se.", "transition": "(+1/0)", "above_the_valence_band_eV": {"HSE06": -0.24, "screened hybrid": 0.2}}, {"carriers": "two holes", "structure_in_HSE06": "One In lies 1.09 Å outwards from a site of In, with 3 Se at 2.52 Å. One In lies 1.09 Å outwards from a site of In, with 3 Se at 2.52 Å. Those two sites are 2.80 Å apart, one above the other.", "transition": "(+2/0)", "above_the_valence_band_eV": {"HSE06": -0.41, "screened hybrid": -0.05, "r²SCAN+rVV10": -0.74}}]}, "formation_energy_eV_per_formula_unit": {"HSE06": -1.29, "r²SCAN+rVV10": -1.2, "rev-vdW-DF2": -0.89}}, "formation_energy_when_neutral_eV": {"from N₂ gas and solid Se (P3_121)": {"HSE06": 5.79, "r²SCAN+rVV10": 5.3, "rev-vdW-DF2": 4.71}, "on the two limits": "They are lower bounds, since a guest's own compounds with the host's elements may form first, which can raise them by several eV.", "In-rich, with N from N₂ gas": {"HSE06": 3.21, "r²SCAN+rVV10": 2.9, "rev-vdW-DF2": 2.94}, "Se-rich, with N from N₂ gas": {"HSE06": 5.79, "r²SCAN+rVV10": 5.3, "rev-vdW-DF2": 4.71}}, "energy_to_part_it_into_its_two_neutral_defects_eV": {"HSE06": 0.01, "r²SCAN+rVV10": -0.02, "rev-vdW-DF2": 0.05}, "charge_with_the_Fermi_level_at_mid_gap": {"HSE06": "0 or -1", "screened hybrid": "0 or -1", "r²SCAN+rVV10": "0 or -1", "rev-vdW-DF2": "0"}, "charges_stable_within_the_gap": {"HSE06": [1, 0, -1], "screened hybrid": [1, 0, -1]}, "charge_transition_levels": [{"transition": "(+2/+1)", "from_the_vacuum_eV": {"HSE06": -6.76, "screened hybrid": -6.81, "r²SCAN+rVV10": -6.77, "rev-vdW-DF2": -6.79, "r²SCAN+rVV10 with spin–orbit coupling": -6.77}, "above_the_valence_band_eV": {"HSE06": -0.33, "screened hybrid": 0.13, "r²SCAN+rVV10": -0.5, "rev-vdW-DF2": -0.63, "r²SCAN+rVV10 with spin–orbit coupling": -0.53}, "below_the_conduction_band_eV": {"HSE06": 2.59, "screened hybrid": 3.05, "r²SCAN+rVV10": 2.57, "rev-vdW-DF2": 2.09, "r²SCAN+rVV10 with spin–orbit coupling": 2.57}, "notes_on_the_results": {"caution": ["In HSE06 and the screened hybrid the perfect sheet's own level for trapped holes is deeper than this one or within 0.2 eV of it, so in this step the defect holds them little better, if at all."]}}, {"transition": "(+1/0)", "from_the_vacuum_eV": {"HSE06": -5.59, "screened hybrid": -5.71, "r²SCAN+rVV10": -5.87, "rev-vdW-DF2": -5.86, "r²SCAN+rVV10 with spin–orbit coupling": -5.86}, "above_the_valence_band_eV": {"HSE06": 0.84, "screened hybrid": 1.23, "r²SCAN+rVV10": 0.4, "rev-vdW-DF2": 0.3, "r²SCAN+rVV10 with spin–orbit coupling": 0.38}, "below_the_conduction_band_eV": {"HSE06": 1.43, "screened hybrid": 1.95, "r²SCAN+rVV10": 1.67, "rev-vdW-DF2": 1.16, "r²SCAN+rVV10 with spin–orbit coupling": 1.66}}, {"transition": "(0/-1)", "from_the_vacuum_eV": {"HSE06": -5.25, "screened hybrid": -5.31, "r²SCAN+rVV10": -5.24, "rev-vdW-DF2": -5.26, "r²SCAN+rVV10 with spin–orbit coupling": -5.23}, "above_the_valence_band_eV": {"HSE06": 1.18, "screened hybrid": 1.63, "r²SCAN+rVV10": 1.03, "rev-vdW-DF2": 0.9, "r²SCAN+rVV10 with spin–orbit coupling": 1.01}, "below_the_conduction_band_eV": {"HSE06": 1.09, "screened hybrid": 1.54, "r²SCAN+rVV10": 1.04, "rev-vdW-DF2": 0.57, "r²SCAN+rVV10 with spin–orbit coupling": 1.04}}], "agreement_of_the_methods": "HSE06, r²SCAN+rVV10 and rev-vdW-DF2 agree on the sign of the formation energy from the elements, and span 1.08 eV, or 19% of the largest. HSE06, screened hybrid, r²SCAN+rVV10 and rev-vdW-DF2 agree on its charge at mid-gap, though a level lies close to there. From the vacuum, the 4 functionals' (+2/+1) levels span 0.05 eV, or 2% of HSE06's gap. From the vacuum, the 4 functionals' (+1/0) levels span 0.28 eV, or 12% of HSE06's gap. From the vacuum, the 4 functionals' (0/-1) levels span 0.07 eV, or 3% of HSE06's gap.", "states": [{"charge": 2, "method": "HSE06", "net_spin_μB": 1, "structure": "One N lies 0.79 Å inwards and 0.15 Å sideways from a site of Se, with 3 In at 2.11 and 2.17 (×2) Å. Around a taken site of Se, In–In has closed from 4.04 to 3.43 Å. A site of Se is empty, and around it In–In is 4.83 (×2) and 5.09 Å, against 4.04 Å in the perfect sheet. The two sites are 4.04 Å apart, in one plane of atoms. The sheet bends by 0.2 Å across the cell.", "largest_moments_μB": ["N 0.66"], "Bader_charges_e": ["N -1.19"], "one_electron_levels_in_the_gap_eV": {"HSE06": ["1.60: up, empty, 75% on In, 24% on Se", "2.11: up, empty, 52% on Se, 46% on In", "1.02: down, empty, 48% on N, 30% on In, 22% on Se", "1.63: down, empty, 72% on In, 25% on Se"], "r²SCAN+rVV10 with spin–orbit coupling": ["0.51: empty", "1.17 (×2): empty", "1.87 (×2): empty", "1.99 (×2): empty"]}, "charge_correction_eV": 2.68, "nearest_atoms": ["N 1.03 -1.82 1.73", "In -0.82 -1.10 1.02", "In 1.07 -3.95 1.31", "In 2.82 -0.69 1.27", "In 1.37 3.21 1.07", "In -3.47 3.24 1.11", "Se -2.86 -1.61 2.55", "Se 2.85 1.69 2.54", "Se 4.90 -1.69 2.57", "Se -0.95 -5.11 2.57", "In 1.01 -4.04 -1.54", "Se 3.00 -5.15 2.59", "Se 0.97 5.27 2.59", "Se -5.02 1.83 2.60", "Se -3.04 5.31 2.60", "In 3.00 -0.56 -1.55"]}, {"charge": 1, "method": "HSE06", "net_spin_μB": 0, "structure": "One N lies 0.61 Å inwards and 0.12 Å sideways from a site of Se, with 3 In at 2.05, 2.11 and 2.13 Å. Around a taken site of Se, In–In has closed from 4.04 to 3.33 Å, In–In has closed from 4.04 to 3.47 Å and In–In has closed from 4.04 to 3.53 Å. A site of Se is empty, and around it In–In is 4.69, 4.82 and 5.07 Å, against 4.04 Å in the perfect sheet. The two sites are 4.03 Å apart, in one plane of atoms. The sheet bends by 0.2 Å across the cell.", "Bader_charges_e": ["N -1.44"], "one_electron_levels_in_the_gap_eV": {"HSE06": ["0.35: filled, 40% on Se, 31% on In, 29% on N", "1.70: empty, 74% on In, 25% on Se"], "r²SCAN+rVV10 with spin–orbit coupling": ["0.39 (×2): filled", "1.26 (×2): empty"]}, "charge_correction_eV": 0.66, "nearest_atoms": ["N 1.03 -1.80 1.95", "In -0.70 -1.05 1.16", "In 2.75 -0.76 1.32", "In 1.07 -3.86 1.40", "In 1.38 3.15 1.06", "In -3.45 3.21 1.09", "Se 2.87 1.69 2.55", "Se -2.88 -1.65 2.56", "Se 4.91 -1.71 2.58", "Se -0.96 -5.13 2.62", "Se 3.02 -5.16 2.64", "Se 0.97 5.24 2.56", "Se -5.01 1.81 2.60", "Se -3.03 5.28 2.58", "In 1.02 -4.08 -1.42"], "next_states_found": [{"higher_by_eV": {"HSE06": 0.46}, "net_spin_μB": 2, "structure": "One N lies 0.80 Å inwards and 0.10 Å sideways from a site of Se, with 3 In at 2.13 and 2.17 (×2) Å. Around a taken site of Se, In–In has closed from 4.04 to 3.51 Å. A site of Se is empty, and around it In–In is 3.54, 4.21 and 4.45 Å, against 4.04 Å in the perfect sheet. The two sites are 4.04 Å apart, in one plane of atoms. The sheet bends by 0.2 Å across the cell."}]}, {"charge": 0, "method": "HSE06", "net_spin_μB": 1, "structure": "One N lies 0.62 Å inwards and 0.08 Å sideways from a site of Se, with 3 In at 2.05 and 2.12 (×2) Å. Around a taken site of Se, In–In has closed from 4.04 to 3.37 Å, In–In has closed from 4.04 to 3.44 Å and In–In has closed from 4.04 to 3.52 Å. A site of Se is empty, and around it In–In is 3.52, 4.15 and 4.45 Å, against 4.04 Å in the perfect sheet. The two sites are 4.04 Å apart, in one plane of atoms. The sheet bends by 0.2 Å across the cell.", "largest_moments_μB": ["In 0.22", "In 0.22", "In 0.08", "In 0.08"], "Bader_charges_e": ["N -1.44"], "one_electron_levels_in_the_gap_eV": {"HSE06": ["0.32: up, filled, 42% on In, 39% on Se, 19% on N", "0.56: up, filled, 53% on In, 37% on Se, 11% on N", "0.07: down, filled, 64% on Se, 35% on In", "0.42: down, filled, 38% on Se, 32% on In, 30% on N", "1.26: down, empty, 66% on In, 32% on Se"], "r²SCAN+rVV10 with spin–orbit coupling": ["0.04 (×2): filled", "0.33: filled", "0.37: filled", "0.78: empty", "1.79: empty", "1.83: empty"]}, "nearest_atoms": ["N 1.01 -1.79 1.93", "In -0.69 -0.96 1.13", "In 2.74 -0.74 1.33", "In 1.05 -3.84 1.38", "In 0.75 2.93 1.21", "In -2.78 2.98 1.21", "Se 2.72 1.69 2.49", "Se -4.80 1.82 2.52", "Se -2.83 -1.67 2.54", "Se 4.91 -1.71 2.59", "Se 0.95 5.21 2.55", "Se -0.95 -5.16 2.61", "Se 3.01 -5.15 2.62", "Se -2.98 5.25 2.56", "In 1.03 -4.08 -1.43"], "next_states_found": [{"higher_by_eV": {"HSE06": 0.04}, "net_spin_μB": 1, "structure": "One N lies 0.81 Å inwards from a site of Se, with 3 In at 2.14 and 2.16 (×2) Å. A site of Se is empty, and around it In–In is 3.09, 3.77 and 4.01 Å, against 4.04 Å in the perfect sheet. The two sites are 4.04 Å apart, in one plane of atoms. Of the host's atoms, these have drawn together: In–In from 4.04 to 3.09 Å. The sheet bends by 0.2 Å across the cell."}]}, {"charge": -1, "method": "HSE06", "net_spin_μB": 0, "structure": "One N lies 0.62 Å inwards and 0.06 Å sideways from a site of Se, with 3 In at 2.06 and 2.11 (×2) Å. Around a taken site of Se, In–In has closed from 4.04 to 3.38 Å, In–In has closed from 4.04 to 3.42 Å and In–In has closed from 4.04 to 3.52 Å. A site of Se is empty, and around it In–In is 3.02, 3.94 and 4.18 Å, against 4.04 Å in the perfect sheet. The two sites are 4.04 Å apart, in one plane of atoms. Of the host's atoms, these have drawn together: In–In from 4.04 to 3.02 Å.", "Bader_charges_e": ["N -1.45"], "one_electron_levels_in_the_gap_eV": {"HSE06": ["0.12: filled, 63% on Se, 35% on In", "0.42: filled, 40% on In, 39% on Se, 21% on N", "0.65: filled, 51% on In, 39% on Se, 10% on N"], "r²SCAN+rVV10 with spin–orbit coupling": ["0.12 (×2): filled", "0.43 (×2): filled", "0.65 (×2): filled"]}, "charge_correction_eV": 0.67, "nearest_atoms": ["N 1.00 -1.78 1.93", "In -0.69 -0.92 1.11", "In 2.72 -0.72 1.32", "In 1.05 -3.81 1.36", "In -2.50 2.84 1.34", "In 0.52 2.82 1.33", "Se 2.67 1.68 2.51", "Se -4.73 1.80 2.54", "Se -2.81 -1.68 2.53", "Se 4.90 -1.71 2.58", "Se 0.95 5.20 2.55", "Se -0.94 -5.16 2.60", "Se -2.95 5.22 2.56", "Se 3.01 -5.15 2.61", "In 1.03 -4.06 -1.45"]}], "run_times": ["r²SCAN+rVV10 single point in our DFT code (36 atoms): 12 s on 4 vCPUs (AMD EPYC).", "r²SCAN+rVV10 rough relaxations of the search, up to eight in turn, in our DFT code, 14 runs (35 atoms): 57 to 1,062 s each on 4 vCPUs (AMD EPYC 9755).", "relaxations with a learned potential, and not DFT (35 atoms): 9 s on one shared H100.", "r²SCAN+rVV10 single point in our DFT code, 5 runs (143 to 144 atoms): 93 to 420 s each on 16 vCPUs (AMD EPYC, AMD EPYC 9755).", "r²SCAN+rVV10 relaxation in our DFT code, in which at least one calculation stopped for want of memory, 7 runs (143 atoms): 329 to 620 s each on 16 vCPUs (AMD EPYC 9755, Intel Xeon Platinum 8488C).", "r²SCAN+rVV10 relaxation in our DFT code, 7 runs (143 atoms): 23 to 52 s each on one H100.", "r²SCAN+rVV10 relaxation in our DFT code, 2 runs (143 atoms): 335 to 351 s each on 16 vCPUs (AMD EPYC 9755).", "HSE06 single point in our DFT code (144 atoms): 19 s on one H100.", "HSE06 relaxation in our DFT code, 14 runs (143 atoms): 20 to 66 s each on one H100.", "HSE06 search for a lower electronic state in our DFT code, 5 runs (143 atoms): 69 to 85 s each on one H100.", "r²SCAN+rVV10 search for a lower electronic state in our DFT code, 2 runs (143 atoms): 1,016 to 1,225 s each on 16 vCPUs (AMD EPYC 9755).", "screened hybrid single point in our DFT code (144 atoms): 60 s on one H200.", "screened hybrid single point with a search for a lower electronic state in our DFT code, 4 runs (143 atoms): 100 to 312 s each on one H100.", "rev-vdW-DF2 single point in our DFT code (144 atoms): 96 s on 16 vCPUs (AMD EPYC).", "rev-vdW-DF2 relaxation with a search for a lower electronic state in our DFT code, in which at least one calculation stopped for want of memory, 2 runs (143 atoms): 977 to 1,048 s each on 16 vCPUs (AMD EPYC 9755).", "rev-vdW-DF2 relaxation with a search for a lower electronic state in our DFT code, 2 runs (143 atoms): 27 to 33 s each on one H100.", "r²SCAN+rVV10 spin–orbit single point in our DFT code (144 atoms): 19 s on one H200.", "r²SCAN+rVV10 spin–orbit single point with a search for a lower electronic state in our DFT code, 4 runs (143 atoms): 22 to 68 s each on one H100.", "r²SCAN+rVV10 search for a lower electronic state in our DFT code, in which at least one calculation stopped for want of memory, 2 runs (143 atoms): 389 to 416 s each on 16 vCPUs (AMD EPYC 9755).", "r²SCAN+rVV10 search for a lower electronic state in our DFT code, 2 runs (143 atoms): 26 to 29 s each on one H100.", "rev-vdW-DF2 relaxation with a search for a lower electronic state in our DFT code, 2 runs (143 atoms): 276 to 319 s each on 16 vCPUs (AMD EPYC 9755).", "r²SCAN+rVV10 single point in our DFT code, in which at least one calculation stopped for want of memory (143 atoms): 267 s on 16 vCPUs (AMD EPYC 9755).", "r²SCAN+rVV10 single point in our DFT code (143 atoms): 20 s on one H100."]}